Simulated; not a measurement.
{"formula": "CaNi2(P2O7)2", "space_group": "P1", "property": "magnetic ground state among collinear orders", "method": {"name": "r²SCAN+U (U = 2.4 eV on Ni)", "program": "dft", "known_error": "On oxides and halides with a U in our tests, it told rightly whether a magnet has a net moment or is an antiferromagnet in 158 of 184, missed measured ordered moments by 0.3 μB on average, and gave an order to 10 of 11 that really have none. Its competing phases and elements may have used any of our builds. Put on one zero, their energies agreed within 0.13 meV per atom in nine of ten, but about one magnetic run in fifty ended in another state."}, "notes": ["The moments are spins alone, and a site's is that within a sphere whose radius is about 0.4 of its atom's shortest bond.", "A label such as Ni1 counts that element's sites, in the structure's order.", "In our tests on oxides, the gap in r²SCAN with a U missed measured ones by 0.5 eV on average, and was about as often too wide as too narrow."], "caution": "Some of these results are doubtful; see the notes after them.", "values": {"magnetic_order": "antiferromagnetic", "kind_of_order_is_decided_in_this_method": true, "net_moment_μB_per_formula_unit": 0.0, "site_moments_μB": {"Ni1": [1.76, -1.76], "Ni2": [1.8, -1.8], "O2": [0.34, -0.34], "O3": [0.05, -0.05], "O4": [0.04, -0.04], "O5": [0.08, -0.08], "O6": [0.31, -0.31], "O8": [0.13, -0.13], "O9": [0.16, -0.16], "O11": [0.32, -0.32], "O13": [0.06, -0.06], "O14": [0.05, -0.05]}, "list_of_orders": [{"order": "the ground state's order (spins opposed in none of the Ni1–Ni2 pairs at 3.16 Å, all at 5.15 Å and all at 5.27 Å)", "energy_meV_per_magnetic_atom": -4.3}, {"order": "spins opposed in none of the Ni1–Ni2 pairs at 3.16 Å, none at 5.15 Å and all at 5.27 Å", "energy_meV_per_magnetic_atom": -3.4}, {"order": "spins opposed in none of the Ni1–Ni2 pairs at 3.16 Å, all at 5.15 Å and none at 5.27 Å", "energy_meV_per_magnetic_atom": -2.7}, {"order": "parallel spins", "energy_meV_per_magnetic_atom": 0}, {"order": "spins opposed in all of the Ni1–Ni2 pairs at 3.16 Å, none at 5.15 Å and all at 5.27 Å", "energy_meV_per_magnetic_atom": 2.6}]}, "structure": {"cell": {"a": 6.425, "b": 6.544, "c": 6.437, "alpha": 67.09, "beta": 88.53, "gamma": 84.12}, "sites": [["Ca", "1a", -0.0246, 0.0277, -0.0611], ["Ni", "1a", 0.2226, 0.1703, 0.387], ["Ni", "1a", 0.5112, 0.3751, 0.9662], ["P", "1a", 0.0057, 0.5015, 0.9343], ["P", "1a", 0.2468, 0.6386, 0.5059], ["P", "1a", 0.4892, 0.9058, 0.8459], ["P", "1a", 0.7313, 0.0556, 0.4269], ["O", "1a", 0.0703, 0.6469, 0.6802], ["O", "1a", 0.203, 0.4673, 0.4115], ["O", "1a", 0.1925, 0.3204, 0.0369], ["O", "1a", 0.2456, 0.8746, 0.3367], ["O", "1a", 0.2821, 0.0225, 0.7252], ["O", "1a", 0.4522, 0.5336, 0.6364], ["O", "1a", 0.4733, 0.6712, 1.0072], ["O", "1a", 0.5396, 0.2124, 0.3066], ["O", "1a", 0.5853, 0.0596, 0.9371], ["O", "1a", 0.6483, 0.8837, 0.6561], ["O", "1a", 0.8131, 0.922, 0.2889], ["O", "1a", 0.8247, 0.3775, 0.9159], ["O", "1a", 0.909, 0.1571, 0.4892], ["O", "1a", 0.9614, 0.6619, 0.0451]], "relaxed_in": "r²SCAN+U (U = 2.4 eV on Ni)", "starting_structure": "a calculated one from the Materials Project"}, "ground_state": {"method": "r²SCAN+U", "program": "dft", "energy_above_hull_meV_per_atom": 109}, "notes_on_the_results": {"notes": ["By their coarse meshes of k-points, the list's energies can be several meV off.", "Spins are parallel out to 4.89 Å, and opposed in all of the Ni1–Ni2 pairs at 5.15 Å and in all at 5.26 Å. The spins form alternating (1 −1 0) layers, 4.2 Å apart.", "This is the lowest state found from 17 collinear starts. The list's distances and energies, per Ni, are from rougher runs with fewer k-points, on the structure relaxed from parallel spins. With the two compared states relaxed and with the full k-points, this state lies 5.3 meV per Ni below parallel spins. The list leaves out further states, from +5.3 up.", "The electrons with a U may settle in several states, and this is the lowest that a search found in this cell."]}}